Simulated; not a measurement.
{"formula": "Mg5Sn6", "space_group": "Immm", "property": "optical response and colour of a metal", "method": {"name": "r²SCAN", "program": "dft", "known_error": "In our tests on 21 metals, its reflectance near 633 nm missed the measured one by 4 percentage points in the median, but by 19 to 28 in copper, TiN and AuAl₂, and in an earlier test by 38 in VN."}, "notes": ["The spectrum is that of independent particles, without local fields or spin–orbit coupling. The free electrons' damping isn't calculated, but taken as 0.1 eV. The transitions between bands are smeared by 0.1 eV, and their lifetimes, which would smooth peaks and dips, are left out.", "A reflectance is a flat surface's at normal incidence, and the colour is that of its mirror reflection in daylight. They and ε are means over polarisations. The film is free-standing and has that mean ε, and the sunlight is AM1.5G. The sphere is far smaller than the wavelength, and a value for a range is a mean over photon energy. The dip is the lowest clear local minimum from 390 to 750 nm, and its place is only rough.", "The lowest plasmon is taken as the first energy at which ε₁ rises through zero with an ε₂ under 2, or under 5 if that zero is sharp. The strongest peak of energy loss can lie far higher. Over 8 eV ε₁ often grazes zero, so the plasmon can be many eV wide, and another zero could have counted. Its energy hasn't been tested against measurement.", "The remaining notes are on the crystal's structure and ground state.", "r²SCAN puts grey tin, the reference for Sn, about 0.1 eV per atom too far below white tin, the metal (against the real difference in Mehl et al., arXiv:2010.07168). So a metal's formation energy can be about 0.1 eV too high for each Sn atom, as our fit to measured intermetallics also finds, with a wide scatter. That changes its energy above the hull only where elemental Sn is a competing phase."], "caution": "The crystal's structure or ground state is in some doubt; see the notes after the results.", "values": {"unscreened_plasma_energy_of_free_electrons_eV": 8.24, "least_unscreened_plasma_energy_over_polarisations_eV": 7.61, "polarisation_of_plasmon_and_onset": "along b", "lowest_plasmon_eV": 12.83, "interband_onset_eV": null, "reflectance_percent": {"450 nm": 45, "550 nm": 87, "633 nm": 93, "650 nm": 93}, "permittivity_at_633_nm": {"ε1": -23, "ε2": 4.3}, "dip_in_reflectance": {"wavelength_nm": 460, "reflectance_percent": 41}, "interband_ε2": {"0.5 eV": 169, "0.75 eV": 64, "1 eV": 23, "1.25 eV": 11, "1.5 eV": 6.3, "2 eV": 3.3, "3 eV": 20, "5 eV": 2.3}, "plasmonic_quality_−ε1/ε2_at_633_nm": 5.2, "colour_CIELAB": {"L*": 93, "a*": -3, "b*": 30, "C*": 30}, "sunlight_absorbed_by_an_opaque_piece_percent": 14, "daylight_through_a_10_nm_film_percent": 44, "width_of_hyperbolic_range_eV": 0.0, "absorption_of_a_small_sphere_in_water_um2_per_um3": {"400 to 700 nm": 17, "700 to 1350 nm": 0.6}, "mean_interband_ε2_from_800_to_2500_nm": 42}, "structure": {"cell": {"a": 5.051, "b": 6.928, "c": 15.48}, "sites": [["Mg", "2a", 0, 0, 0], ["Mg", "4i", 0, 0, 0.3179], ["Mg", "4j", 0.5, 0, 0.1664], ["Sn", "4h", 0, 0.2254, 0.5], ["Sn", "8l", 0, 0.261, 0.1551]], "relaxed_in": "r²SCAN", "starting_structure": "a calculated one from the Alexandria database"}, "ground_state": {"method": "r²SCAN", "program": "dft", "energy_above_hull_meV_per_atom": 152, "magnetic_order": "none"}, "notes_on_the_results": {"notes": ["The free electrons' plasma energy is 8.24 eV (8.5 along a, 8.6 along b and 7.6 along c). The plasmon is given for light polarised along b, where the crystal conducts best. That polarisation's ε₁ first rises through zero at 2.65 eV, but with an ε₂ of 8.5 that is too damped to count as a plasmon. The lowest zero that is sharp, or has little loss, is the plasmon at 12.83 eV.", "Up to 8 eV, the mean ε₂ of the transitions between bands has a local peak of 20 at 3.0 eV. For light polarised along b, the ε₂ of the transitions between bands is already over 1 at 0.3 eV, the lowest energy that is looked at, so no onset is given. A clear window, in which it stays under 1 just above the plasmon, is looked for only where the plasmon lies under 5 eV.", "Between 0.5 and 5 eV, a small sphere of it in water absorbs with its most prominent peak at 2.53 eV, where its cross-section for each volume is 48 μm² per μm³ and ε is −4.4 + 4.5i for the polarisation that absorbs most. By 5 eV that cross-section has risen further, to 77. The sphere's plasmon needs ε₁ near −3.5 and a small ε₂.", "From 2.65 eV to 2.88 eV, ε₁ is negative for one polarisation and positive for another. But to count as hyperbolic it has to be larger in size than ε₂ in both, and no such range is 0.05 eV wide. Within that stretch it comes nearest at 2.72 eV, where ε is 1.6 + 9.6i along a, 2.4 + 12i along b and −2.2 + 11i along c.", "The remaining notes are on the crystal's structure and ground state.", "The crystal's relaxation began in space group C2/m with 11 atoms in the primitive cell, and ended within 0.03 Å of the higher symmetry of space group Immm.", "Started from a learned potential's guess instead, DFT relaxes the crystal into another form, with space group Immm and 24.65 Å³ per atom, which is 31 meV per atom lower, and which the energy above the hull doesn't count."]}, "run_times": {"this_property": ["r²SCAN single point with independent-particle optics (11 atoms, 240 k-points, 120-point k-mesh for the optics, 147 bands, k·p interpolation between the k-points): 1.9 min on 4 vCPUs (AMD EPYC)."]}}